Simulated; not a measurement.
{"series": "Ions by the loss of NtBu from Mo(NtBu)Hₙ, in the gas", "what_changes": "the number of H ligands, n", "about": "These values are gathered from the members' own records, and the series may have further members that aren't given here. A pair of members is compared in the methods that have both. The methods disagree on it if two put it in opposite orders, each by more than any stated margin, and it's otherwise too close to tell if one is within that margin. Signs are counted likewise. A percentage is null where the mean size is within the margin. Agreement between methods doesn't show that they're right.", "quantities": [{"quantity": "the threshold at 0 K of dissociative attachment, with the electron on what is lost, in eV", "methods_and_checks": ["A threshold is the least energy that an electron has to bring for the parts at rest, with no barrier or resonance calculated, and a negative one means that the step gives out energy. Single points in PySCF, in a triple-zeta basis with diffuse functions (quadruple zeta for CCSD(T)), on ωB97X-D3(BJ) structures, with a shared spin–orbit shift and, unless the value is vertical, zero-point energy. A member may never have been made. Each ion has the lowest form that any start reached. Other isomers weren't searched for, and may lie lower. Thresholds of attachment aren't checked against measurements."], "members": [{"member": "e⁻ + Mo(NtBu) → Mo + NtBu⁻", "note": "The methods disagree on the spin of Mo(NtBu): the quintet is lower in PBE0-D3(BJ) and r²SCAN-D4, by up to 0.35 eV. The relaxed Mo(NtBu) is taken as the triplet in every method. ωB97M-V is 0.37 eV from CCSD(T) for this value, so the main value is unsure. Its own record has more doubts.", "ωB97M-V": 3.05, "PBE0-D3(BJ)": 2.77, "r²SCAN-D4": 2.58, "B2GP-PLYP-D3(BJ)": 3.49, "CCSD(T)": 3.43}, {"member": "e⁻ + Mo(NtBu)H → MoH + NtBu⁻", "ωB97M-V": 3.7, "PBE0-D3(BJ)": 3.68, "r²SCAN-D4": 3.65, "B2GP-PLYP-D3(BJ)": 4.08, "CCSD(T)": 4.0}, {"member": "e⁻ + Mo(NtBu)H2 → MoH2 + NtBu⁻", "ωB97M-V": 4.11, "PBE0-D3(BJ)": 4.07, "r²SCAN-D4": 4.02, "B2GP-PLYP-D3(BJ)": 4.55, "CCSD(T)": 4.43}], "agreement": {"margin": 0.05, "all methods": {"on_each_member's_sign": {"agree": 3, "disagree": 0}, "on_each_pair's_order": {"agree": 3, "disagree": 0}}, "PBE0-D3(BJ) against ωB97M-V": {"on_each_member's_sign": {"agree": 3, "disagree": 0}, "on_each_pair's_order": {"agree": 3, "disagree": 0}, "mean_difference": -0.113, "mean_absolute_difference_as_percent_of_the_mean_size": 3.1, "mean_absolute_difference_in_changes_between_members_as_percent_of_their_mean_size": 24.5}, "r²SCAN-D4 against ωB97M-V": {"on_each_member's_sign": {"agree": 3, "disagree": 0}, "on_each_pair's_order": {"agree": 3, "disagree": 0}, "mean_difference": -0.203, "mean_absolute_difference_as_percent_of_the_mean_size": 5.6, "mean_absolute_difference_in_changes_between_members_as_percent_of_their_mean_size": 39.6}, "B2GP-PLYP-D3(BJ) against ωB97M-V": {"on_each_member's_sign": {"agree": 3, "disagree": 0}, "on_each_pair's_order": {"agree": 3, "disagree": 0}, "mean_difference": 0.42, "mean_absolute_difference_as_percent_of_the_mean_size": 11.6, "mean_absolute_difference_in_changes_between_members_as_percent_of_their_mean_size": 5.7}, "CCSD(T) against ωB97M-V": {"on_each_member's_sign": {"agree": 3, "disagree": 0}, "on_each_pair's_order": {"agree": 3, "disagree": 0}, "mean_difference": 0.333, "mean_absolute_difference_as_percent_of_the_mean_size": 9.2, "mean_absolute_difference_in_changes_between_members_as_percent_of_their_mean_size": 7.5}}}, {"quantity": "the threshold at 0 K of dissociative ionisation, in eV", "methods_and_checks": ["A threshold is the least energy that an electron has to bring for the parts at rest, with no barrier or resonance calculated, and a negative one means that the step gives out energy. Single points in PySCF, in a triple-zeta basis with diffuse functions (quadruple zeta for CCSD(T)), on ωB97X-D3(BJ) structures, with a shared spin–orbit shift and, unless the value is vertical, zero-point energy. A member may never have been made. Each ion has the lowest form that any start reached. Other isomers weren't searched for, and may lie lower. The check that follows covers only the members that are marked as within it. On 16 measured thresholds of dissociative ionisation (of halomethanes, three hydrides and three carbonyls), ωB97M-V is off by a mean of 0.25 eV (2.1%), which passes the limit of 3% that was set beforehand, as do its trends."], "members": [{"member": "e⁻ + Mo(NtBu) → Mo⁺ + NtBu + 2 e⁻", "note": "The methods disagree on the spin of Mo(NtBu): the quintet is lower in PBE0-D3(BJ) and r²SCAN-D4, by up to 0.35 eV. The relaxed Mo(NtBu) is taken as the triplet in every method. ωB97M-V is 0.59 eV from CCSD(T) for this value, so the main value is unsure. Its own record has more doubts.", "ωB97M-V": 10.25, "PBE0-D3(BJ)": 10.16, "r²SCAN-D4": 10.34, "B2GP-PLYP-D3(BJ)": 10.7, "CCSD(T)": 10.84}, {"member": "e⁻ + Mo(NtBu)H → MoH⁺ + NtBu + 2 e⁻", "note": "ωB97M-V is 0.51 eV from CCSD(T) for this value, so the main value is unsure. CCSD(T) is unsure, since its triples move it by 0.70 eV for this value.", "ωB97M-V": 11.46, "PBE0-D3(BJ)": 11.6, "r²SCAN-D4": 11.85, "B2GP-PLYP-D3(BJ)": 11.88, "CCSD(T)": 11.98}, {"member": "e⁻ + Mo(NtBu)H2 → MoH2⁺ (rearranged) + NtBu + 2 e⁻", "note": "MoH2⁺ has 1 new H–H contact at a bonding distance (0.77 Å). So this value isn't comparable with an intact ion's. ωB97M-V is 0.39 eV from CCSD(T) for this value, so the main value is unsure. CCSD(T) is unsure, since its triples move it by 0.84 eV for this value.", "ωB97M-V": 11.38, "PBE0-D3(BJ)": 11.38, "r²SCAN-D4": 11.63, "B2GP-PLYP-D3(BJ)": 11.76, "CCSD(T)": 11.77}], "agreement": {"margin": 0.05, "all methods": {"on_each_member's_sign": {"agree": 3, "disagree": 0}, "on_each_pair's_order": {"agree": 3, "disagree": 0}}, "PBE0-D3(BJ) against ωB97M-V": {"on_each_member's_sign": {"agree": 3, "disagree": 0}, "on_each_pair's_order": {"agree": 3, "disagree": 0}, "mean_difference": 0.0167, "mean_absolute_difference_as_percent_of_the_mean_size": 0.7, "mean_absolute_difference_in_changes_between_members_as_percent_of_their_mean_size": 19.0}, "r²SCAN-D4 against ωB97M-V": {"on_each_member's_sign": {"agree": 3, "disagree": 0}, "on_each_pair's_order": {"agree": 3, "disagree": 0}, "mean_difference": 0.243, "mean_absolute_difference_as_percent_of_the_mean_size": 2.2, "mean_absolute_difference_in_changes_between_members_as_percent_of_their_mean_size": 24.8}, "B2GP-PLYP-D3(BJ) against ωB97M-V": {"on_each_member's_sign": {"agree": 3, "disagree": 0}, "on_each_pair's_order": {"agree": 3, "disagree": 0}, "mean_difference": 0.417, "mean_absolute_difference_as_percent_of_the_mean_size": 3.8, "mean_absolute_difference_in_changes_between_members_as_percent_of_their_mean_size": 5.8}, "CCSD(T) against ωB97M-V": {"on_each_member's_sign": {"agree": 3, "disagree": 0}, "on_each_pair's_order": {"agree": 3, "disagree": 0}, "mean_difference": 0.5, "mean_absolute_difference_as_percent_of_the_mean_size": 4.5, "mean_absolute_difference_in_changes_between_members_as_percent_of_their_mean_size": 16.5}}}, {"quantity": "the threshold at 0 K of dissociative attachment, with the electron on what remains, in eV", "methods_and_checks": ["A threshold is the least energy that an electron has to bring for the parts at rest, with no barrier or resonance calculated, and a negative one means that the step gives out energy. Single points in PySCF, in a triple-zeta basis with diffuse functions (quadruple zeta for CCSD(T)), on ωB97X-D3(BJ) structures, with a shared spin–orbit shift and, unless the value is vertical, zero-point energy. A member may never have been made. Each ion has the lowest form that any start reached. Other isomers weren't searched for, and may lie lower. Thresholds of attachment aren't checked against measurements."], "members": [{"member": "e⁻ + Mo(NtBu) → Mo⁻ + NtBu", "note": "The methods disagree on the spin of Mo(NtBu): the quintet is lower in PBE0-D3(BJ) and r²SCAN-D4, by up to 0.35 eV. The relaxed Mo(NtBu) is taken as the triplet in every method. CCSD(T) is unsure, since its triples move it by 0.70 eV for this value. Its own record has more doubts.", "ωB97M-V": 2.72, "PBE0-D3(BJ)": 2.62, "r²SCAN-D4": 2.54, "B2GP-PLYP-D3(BJ)": 3.16, "CCSD(T)": 3.05}, {"member": "e⁻ + Mo(NtBu)H → MoH⁻ + NtBu", "note": "The methods disagree on the spin of MoH⁻: the septet is lower in PBE0-D3(BJ) and r²SCAN-D4, by up to 0.05 eV. The relaxed MoH⁻ is taken as the quintet in every method. In the reference determinant of CCSD(T), MoH⁻ is a mixture of spins (⟨S²⟩ is 6.57, against 6.00 for a pure quintet), which makes CCSD(T) and B2GP-PLYP-D3(BJ) less sure.", "ωB97M-V": 3.45, "PBE0-D3(BJ)": 3.53, "r²SCAN-D4": 3.58, "B2GP-PLYP-D3(BJ)": 3.91, "CCSD(T)": 3.76}, {"member": "e⁻ + Mo(NtBu)H2 → MoH2⁻ + NtBu", "note": "CCSD(T) is unsure, since its triples move it by 0.65 eV for this value.", "ωB97M-V": 3.37, "PBE0-D3(BJ)": 3.28, "r²SCAN-D4": 3.34, "B2GP-PLYP-D3(BJ)": 3.87, "CCSD(T)": 3.68}], "agreement": {"margin": 0.05, "all methods": {"on_each_member's_sign": {"agree": 3, "disagree": 0}, "on_each_pair's_order": {"agree": 2, "disagree": 0, "too_close_to_tell": 1}}, "PBE0-D3(BJ) against ωB97M-V": {"on_each_member's_sign": {"agree": 3, "disagree": 0}, "on_each_pair's_order": {"agree": 3, "disagree": 0}, "mean_difference": -0.0367, "mean_absolute_difference_as_percent_of_the_mean_size": 2.8, "mean_absolute_difference_in_changes_between_members_as_percent_of_their_mean_size": 24.7}, "r²SCAN-D4 against ωB97M-V": {"on_each_member's_sign": {"agree": 3, "disagree": 0}, "on_each_pair's_order": {"agree": 3, "disagree": 0}, "mean_difference": -0.0267, "mean_absolute_difference_as_percent_of_the_mean_size": 3.6, "mean_absolute_difference_in_changes_between_members_as_percent_of_their_mean_size": 42.5}, "B2GP-PLYP-D3(BJ) against ωB97M-V": {"on_each_member's_sign": {"agree": 3, "disagree": 0}, "on_each_pair's_order": {"agree": 2, "disagree": 0, "too_close_to_tell": 1}, "mean_difference": 0.467, "mean_absolute_difference_as_percent_of_the_mean_size": 14.7, "mean_absolute_difference_in_changes_between_members_as_percent_of_their_mean_size": 8.2}, "CCSD(T) against ωB97M-V": {"on_each_member's_sign": {"agree": 3, "disagree": 0}, "on_each_pair's_order": {"agree": 3, "disagree": 0}, "mean_difference": 0.317, "mean_absolute_difference_as_percent_of_the_mean_size": 10.0, "mean_absolute_difference_in_changes_between_members_as_percent_of_their_mean_size": 2.7}}}]}